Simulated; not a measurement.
{"material": "Au(111) on TiC(110) (rock salt structure)", "family": "metal films on conducting carbides and nitrides", "design": {"metal": "Au(111)", "substrate": "TiC(110)"}, "interface": "Au(111) on TiC(110) (rock salt structure)", "metal_structure": "fcc", "model": "A clean film on a clean face, at 0 K. It is strained to a common cell with at least six of its atoms to a layer, and never to a smaller one or a multiple of that, even where the two lattices match, so it usually meets the face at many different sites. The work of adhesion is the work to part them, or twice the metal's surface energy if that is less. The contact angle follows from it by the Young–Dupré equation.", "method": "r²SCAN+rVV10 with PAW at 450 eV, in the DFT code. The learned potential PET-MAD searched for the face's reconstruction and the film's placing, and DFT relaxed the lowest that it found, with the ceramic's lower half held and the film's outer layers rigid. There is no dipole correction. The ceramic's surface energy is that of the lowest reconstruction that PET-MAD found in short searches of the face's smallest cell and of larger ones, by r²SCAN+rVV10, with its own PAW datasets and a smooth cutoff centred on 390 eV. It was relaxed on the slab's top, and the underside's share was taken off, so that the value is for a slab with it on both faces. A longer search might lower it. Each material's crystal, the ceramic's surface energy, the metal's and an insulator's band edges were calculated once beforehand, and aren't among this design's timed runs. The crystals and edges are from the DFT code, and a surface energy whose method isn't given above is from the DFT code.", "check_against_measurements": {"summary": "The work of adhesion was compared with published wetting, mostly read at second hand (Samsonov 1980, Xiao 1996, Nicholas 1998, Frage 2002, and others). Nearly all is of liquid drops, whose works were divided by 0.78, the median ratio of the liquids' measured tensions to the calculated surface energies. Only six pairs on these crystals were scored, too few for a verdict. Changes between Ag, Cu, Co and Ni on TiN were 0.89 J/m² off, against 1.68 for predicting none. The one change of substrate was 2.7 J/m² off, against a single doubtful angle for Co on ZrN, so the least change is supported only for a change of metal. On TiN and TiC, Ag, Cu, Co and Sn came out 0.5 to 1.2 J/m² too high. Pairs that reacted in the laboratory or were disputed were left out, though some are allowed here, such as Co on TiC. The angle was not scored, and the height is unchecked. Those six are all on the rock salt structure. Two that were found later, Cu on Mo₂C and Ag on Ti₂SnC, were missed by 0.1 and 0.2 J/m². The second was calculated to wet fully, so its value is just twice silver's surface energy. The other structures are unchecked, as are films of Sb, Bi and compounds.", "properties": {"work of adhesion": {"bar": "missed, with an error in a change of 1.30 J/m² where at most 0.45 was allowed, on 4 independent changes where 8 were needed", "least_change_taken_as_resolved": "1.5 J/m²"}}}, "caution": "Some of these results are doubtful; see the notes after them.", "work_of_adhesion_J_per_m2": null, "work_to_part_J_per_m2": null, "work_to_part_before_sides_relax_J_per_m2": null, "work_to_part_by_PET_MAD_J_per_m2": null, "given_back_as_sides_relax_J_per_m2": null, "contact_angle_degrees": null, "metal_surface_energy_J_per_m2": 1.22, "ceramic_surface_energy_mean_of_both_faces_J_per_m2": 3.45, "first_layer_above_highest_ceramic_atom_angstrom": 2.2, "first_layer_to_nearest_ceramic_atom": {"Au–C": {"least_angstrom": 2.11, "mean_angstrom": 2.7, "film_atoms": 13, "film_atoms_near_the_least": 7, "near_means_within_angstrom": 0.35}, "Au–Ti": {"least_angstrom": 2.73, "mean_angstrom": 2.84, "film_atoms": 13, "film_atoms_near_the_least": 13, "near_means_within_angstrom": 0.35}}, "in_the_top_angstrom_of_a_cell_of_the_bare_face": "1 C and 1 Ti, for the reconstruction under the film", "area_angstrom2": 92.4, "film_principal_strains": [0.0028, -0.0263], "angle_as_laid_between_film_shortest_in_plane_bond_and_face_shortest_repeat_degrees": 6.7, "k_mesh": [4, 2, 1], "structure_relaxed_by_PET_MAD": {"cell_angstrom": [[-6.111, 4.321, 0.0], [-9.166, -8.642, 0.0], [0.0, 0.0, 28.168]], "elements": ["C", "C", "C", "C", "C", "C", "C", "Ti", "Ti", "Ti", "Ti", "Ti", "Ti", "Ti", "C", "C", "C", "C", "C", "C", "C", "Ti", "Ti", "Ti", "Ti", "Ti", "Ti", "Ti", "C", "C", "C", "C", "C", "C", "C", "Ti", "Ti", "Ti", "Ti", "Ti", "Ti", "Ti", "C", "C", "C", "C", "C", "C", "C", "Ti", "Ti", "Ti", "Ti", "Ti", "Ti", "Ti", "C", "C", "C", "C", "C", "C", "C", "Ti", "Ti", "Ti", "Ti", "Ti", "Ti", "Ti", "C", "C", "C", "C", "C", "C", "C", "Ti", "Ti", "Ti", "Ti", "Ti", "Ti", "Ti", "Au", "Au", "Au", "Au", "Au", "Au", "Au", "Au", "Au", "Au", "Au", "Au", "Au", "Au", "Au", "Au", "Au", "Au", "Au", "Au", "Au", "Au", "Au", "Au", "Au", "Au", "Au", "Au", "Au", "Au", "Au", "Au", "Au", "Au", "Au", "Au", "Au", "Au", "Au", "Au", "Au", "Au", "Au", "Au", "Au", "Au", "Au", "Au", "Au", "Au", "Au", "Au"], "positions_angstrom": [[-12.222, -2.159, 5.5], [-9.167, -2.159, 5.5], [-3.056, -2.159, 5.5], [-6.112, -2.159, 5.5], [-6.112, 2.162, 5.5], [-12.222, -6.48, 5.5], [-9.167, -6.48, 5.5], [-12.22, -4.321, 5.62], [-9.165, -4.321, 5.62], [-9.165, -0.0, 5.62], [-6.11, -4.321, 5.62], [-6.11, -0.0, 5.62], [-3.055, -0.0, 5.62], [-6.11, 4.32, 5.62], [-10.693, -4.32, 6.951], [-7.638, -4.32, 6.951], [-7.638, 0.0, 6.951], [-4.583, -4.32, 6.951], [-4.583, 0.0, 6.951], [-1.527, 0.0, 6.951], [-13.749, -4.32, 6.951], [-10.694, -2.16, 6.975], [-7.638, -2.16, 6.975], [-7.638, 2.16, 6.975], [-4.583, -2.16, 6.975], [-4.583, 2.16, 6.975], [-10.694, -6.481, 6.975], [-7.638, -6.481, 6.975], [-12.221, -2.16, 8.559], [-9.166, -2.16, 8.559], [-3.055, -2.16, 8.559], [-6.111, -2.16, 8.559], [-6.111, 2.16, 8.559], [-3.055, 2.16, 8.559], [-9.166, -6.481, 8.559], [-12.221, -4.321, 8.559], [-9.166, -4.321, 8.559], [-9.166, -0.0, 8.559], [-6.111, -4.321, 8.559], [-6.111, 0.0, 8.559], [-3.055, 0.0, 8.559], [0.0, 0.0, 8.559], [-10.692, -4.321, 10.09], [-7.639, -4.323, 10.092], [-7.636, -0.003, 10.068], [-4.582, -4.325, 10.078], [-4.583, -0.001, 10.064], [-1.53, 0.0, 10.067], [-13.75, -4.32, 10.077], [-10.692, -2.168, 10.041], [-7.635, -2.174, 10.049], [-7.638, 2.161, 10.047], [-4.58, -2.167, 10.046], [-4.586, 2.168, 10.046], [-10.697, -6.468, 10.048], [-7.64, -6.473, 10.041], [-12.222, -2.162, 11.661], [-9.137, -2.173, 11.667], [-3.045, -2.165, 11.672], [-6.087, -2.172, 11.669], [-6.122, 2.162, 11.672], [-12.247, -6.474, 11.669], [-9.197, -6.474, 11.666], [-12.243, -4.318, 11.646], [-9.166, -4.323, 11.678], [-9.144, -0.004, 11.623], [-6.09, -4.328, 11.648], [-6.103, -0.002, 11.615], [-3.065, -0.003, 11.614], [-0.023, -0.001, 11.623], [-10.717, -4.29, 13.202], [-7.62, -4.353, 13.208], [-7.618, -0.021, 13.098], [-4.548, -4.351, 13.132], [-4.583, -0.001, 13.085], [-1.549, 0.017, 13.096], [-13.786, -4.29, 13.13], [-10.673, -2.149, 13.006], [-7.597, -2.142, 13.041], [-7.638, 2.159, 13.071], [-4.556, -2.151, 13.06], [-4.61, 2.148, 13.06], [-10.738, -6.506, 13.039], [-7.663, -6.504, 13.003], [-16.922, -4.118, 15.234], [-19.852, -4.34, 15.22], [-13.127, -0.88, 15.253], [-15.784, -1.479, 15.421], [-18.558, -1.818, 15.447], [-15.327, -6.388, 15.465], [-9.11, 2.02, 15.468], [-11.992, 1.772, 15.451], [-14.764, 1.44, 15.423], [-11.304, -3.46, 15.268], [-14.059, -3.799, 15.257], [-7.506, -0.239, 15.233], [-10.369, -0.544, 15.242], [-15.512, -4.718, 17.822], [-18.351, -5.022, 17.826], [-11.542, -1.738, 17.636], [-14.306, -2.095, 17.778], [-17.131, -2.422, 17.854], [-19.983, -2.738, 17.852], [-7.569, 1.263, 17.841], [-10.411, 0.933, 17.85], [-13.205, 0.597, 17.86], [-15.994, 0.264, 17.855], [-12.682, -4.396, 17.824], [-12.024, 3.312, 17.828], [-8.745, -1.35, 17.8], [-14.043, -5.405, 20.301], [-16.863, -5.738, 20.301], [-10.047, -2.414, 20.301], [-12.868, -2.746, 20.301], [-15.688, -3.078, 20.301], [-18.508, -3.411, 20.301], [-6.052, 0.578, 20.301], [-8.872, 0.245, 20.301], [-11.692, -0.087, 20.301], [-14.513, -0.42, 20.301], [-17.333, -0.752, 20.301], [-10.517, 2.572, 20.301], [-13.338, 2.24, 20.301], [-17.02, -4.076, 22.668], [-19.84, -4.408, 22.668], [-13.024, -1.084, 22.668], [-15.845, -1.417, 22.668], [-18.665, -1.749, 22.668], [-15.374, -6.402, 22.668], [-9.029, 1.907, 22.668], [-11.849, 1.575, 22.668], [-14.67, 1.242, 22.668], [-11.379, -3.411, 22.668], [-14.199, -3.743, 22.668], [-7.384, -0.42, 22.668], [-10.204, -0.752, 22.668]]}, "structure_relaxed_by_DFT": {"cell_angstrom": [[-6.111, 4.321, 0.0], [-9.166, -8.642, 0.0], [0.0, 0.0, 28.168]], "elements": ["C", "C", "C", "C", "C", "C", "C", "Ti", "Ti", "Ti", "Ti", "Ti", "Ti", "Ti", "C", "C", "C", "C", "C", "C", "C", "Ti", "Ti", "Ti", "Ti", "Ti", "Ti", "Ti", "C", "C", "C", "C", "C", "C", "C", "Ti", "Ti", "Ti", "Ti", "Ti", "Ti", "Ti", "C", "C", "C", "C", "C", "C", "C", "Ti", "Ti", "Ti", "Ti", "Ti", "Ti", "Ti", "C", "C", "C", "C", "C", "C", "C", "Ti", "Ti", "Ti", "Ti", "Ti", "Ti", "Ti", "C", "C", "C", "C", "C", "C", "C", "Ti", "Ti", "Ti", "Ti", "Ti", "Ti", "Ti", "Au", "Au", "Au", "Au", "Au", "Au", "Au", "Au", "Au", "Au", "Au", "Au", "Au", "Au", "Au", "Au", "Au", "Au", "Au", "Au", "Au", "Au", "Au", "Au", "Au", "Au", "Au", "Au", "Au", "Au", "Au", "Au", "Au", "Au", "Au", "Au", "Au", "Au", "Au", "Au", "Au", "Au", "Au", "Au", "Au", "Au", "Au", "Au", "Au", "Au", "Au", "Au"], "positions_angstrom": [[-12.222, -2.159, 5.5], [-9.167, -2.159, 5.5], [-3.056, -2.159, 5.5], [-6.112, -2.159, 5.5], [-6.112, 2.162, 5.5], [-12.222, -6.48, 5.5], [-9.167, -6.48, 5.5], [-12.22, -4.321, 5.62], [-9.165, -4.321, 5.62], [-9.165, -0.0, 5.62], [-6.11, -4.321, 5.62], [-6.11, -0.0, 5.62], [-3.055, -0.0, 5.62], [-6.11, 4.32, 5.62], [-10.693, -4.32, 6.951], [-7.638, -4.32, 6.951], [-7.638, 0.0, 6.951], [-4.583, -4.32, 6.951], [-4.583, 0.0, 6.951], [-1.527, 0.0, 6.951], [-13.749, -4.32, 6.951], [-10.694, -2.16, 6.975], [-7.638, -2.16, 6.975], [-7.638, 2.16, 6.975], [-4.583, -2.16, 6.975], [-4.583, 2.16, 6.975], [-10.694, -6.481, 6.975], [-7.638, -6.481, 6.975], [-12.221, -2.16, 8.559], [-9.166, -2.16, 8.559], [-3.055, -2.16, 8.559], [-6.111, -2.16, 8.559], [-6.111, 2.16, 8.559], [-3.055, 2.16, 8.559], [-9.166, -6.481, 8.559], [-12.221, -4.321, 8.559], [-9.166, -4.321, 8.559], [-9.166, 0.0, 8.559], [-6.111, -4.321, 8.559], [-6.111, 0.0, 8.559], [-3.055, 0.0, 8.559], [0.0, 0.0, 8.559], [-10.696, -4.321, 10.051], [-7.638, -4.321, 10.049], [-7.634, 0.001, 10.04], [-4.581, -4.323, 10.041], [-4.584, -0.0, 10.042], [-1.531, -0.0, 10.043], [-13.751, -4.32, 10.045], [-10.692, -2.164, 10.014], [-7.635, -2.169, 10.026], [-7.639, 2.16, 10.025], [-4.581, -2.164, 10.024], [-4.586, 2.165, 10.027], [-10.698, -6.474, 10.025], [-7.641, -6.479, 10.016], [-12.222, -2.162, 11.624], [-9.144, -2.167, 11.633], [-3.051, -2.163, 11.648], [-6.097, -2.17, 11.645], [-6.118, 2.162, 11.649], [-12.24, -6.472, 11.646], [-9.19, -6.477, 11.635], [-12.238, -4.313, 11.593], [-9.168, -4.322, 11.611], [-9.146, -0.001, 11.578], [-6.1, -4.329, 11.589], [-6.104, -0.001, 11.583], [-3.066, -0.001, 11.584], [-0.023, 0.002, 11.587], [-10.709, -4.281, 13.1], [-7.623, -4.365, 13.104], [-7.63, -0.011, 13.053], [-4.559, -4.346, 13.048], [-4.585, -0.002, 13.054], [-1.54, 0.012, 13.051], [-13.776, -4.288, 13.085], [-10.671, -2.152, 12.974], [-7.614, -2.156, 13.019], [-7.64, 2.158, 13.038], [-4.573, -2.171, 13.031], [-4.599, 2.163, 13.032], [-10.724, -6.483, 13.017], [-7.66, -6.493, 12.977], [-16.934, -4.222, 15.16], [-19.886, -4.346, 15.173], [-13.338, -0.573, 15.169], [-15.728, -1.747, 15.482], [-18.535, -1.932, 15.467], [-15.29, -6.382, 15.472], [-9.158, 2.047, 15.485], [-12.078, 1.892, 15.468], [-14.907, 1.742, 15.463], [-11.176, -3.761, 15.149], [-13.963, -3.872, 15.185], [-7.537, -0.121, 15.175], [-10.508, -0.384, 15.122], [-15.465, -4.651, 17.754], [-18.289, -4.967, 17.78], [-11.476, -1.755, 17.322], [-14.204, -2.044, 17.781], [-17.098, -2.372, 17.876], [-19.962, -2.695, 17.845], [-7.552, 1.29, 17.797], [-10.41, 0.918, 17.804], [-13.177, 0.596, 17.806], [-15.963, 0.286, 17.786], [-12.641, -4.352, 17.74], [-11.953, 3.357, 17.82], [-8.693, -1.31, 17.88], [-13.986, -5.383, 20.198], [-16.806, -5.716, 20.198], [-9.99, -2.392, 20.198], [-12.81, -2.724, 20.198], [-15.631, -3.057, 20.198], [-18.451, -3.389, 20.198], [-5.995, 0.6, 20.198], [-8.815, 0.267, 20.198], [-11.635, -0.065, 20.198], [-14.456, -0.398, 20.198], [-17.276, -0.73, 20.198], [-10.46, 2.594, 20.198], [-13.28, 2.261, 20.198], [-16.962, -4.054, 22.565], [-19.783, -4.386, 22.565], [-12.967, -1.062, 22.565], [-15.787, -1.395, 22.565], [-18.608, -1.727, 22.565], [-15.317, -6.38, 22.565], [-8.972, 1.929, 22.565], [-11.792, 1.597, 22.565], [-14.612, 1.264, 22.565], [-11.322, -3.389, 22.565], [-14.142, -3.721, 22.565], [-7.326, -0.398, 22.565], [-10.147, -0.73, 22.565]]}, "notes_on_the_results": {"warnings": ["The film wasn't laid on the reconstruction whose surface energy is given, but on a costlier one. On the lower one its height, its structure and any barrier could differ a good deal."], "why_null": "Values of work_of_adhesion_J_per_m2, work_to_part_J_per_m2, work_to_part_before_sides_relax_J_per_m2, work_to_part_by_PET_MAD_J_per_m2, given_back_as_sides_relax_J_per_m2 and contact_angle_degrees that aren't known to be sound are left out."}, "run_times": ["search of a film's placings with PET-MAD (136 atoms): 59 s on 16 vCPUs (AMD EPYC).", "r²SCAN+rVV10 relaxation of a slab, 5 runs (52 to 136 atoms): 63 to 583 s each on 16 vCPUs (AMD EPYC, Intel Xeon)."]}